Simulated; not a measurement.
{"formula": "HgPaF6", "space_group": "Fm-3m", "property": "refractive index and optical absorption", "method": {"name": "r²SCAN by independent particles, moved to HSE06's gap, without excitons, local fields, phonons or spin–orbit coupling", "program": "dft", "known_error": "We have no test on magnets, and in our tests on 54 other crystals with direct gaps over 1.2 eV, it missed the refractive index measured below the gap by 3% on average."}, "notes": ["The onsets share the error of HSE06's gap. We have no test on such magnets, and in our tests on 44 magnetic insulators of 3d metals HSE06 missed the measured gap by 0.7 eV on average.", "The remaining notes are on the crystal's structure and ground state.", "Few compounds of Pa have been made, so a missing competing phase is likelier than usual.", "r²SCAN can choose the wrong magnetic order, or give one to a crystal that really has none."], "caution": "Some of these results are doubtful; see the notes after them.", "structure": {"cell": {"a": 9.469}, "sites": [["Hg", "4a", 0, 0, 0], ["Pa", "4b", 0.5, 0.5, 0.5], ["F", "24e", 0.2778, 0, 0]], "relaxed_in": "r²SCAN", "starting_structure": "a calculated one from the Alexandria database"}, "values": {"refractive_index_at_long_wavelengths": 1.49, "electronic_permittivity": 2.23, "refractive_index_at_589_nm": 1.52, "abbe_number": null, "onset_of_direct_absorption_at_1_per_μm_eV": 4.19, "onset_above_band_gap_eV": 2.59, "onset_of_direct_absorption_at_10_per_μm_eV": 4.23, "direct_absorption_at_589_nm_per_μm": 0, "efficiency_of_an_ideal_solar_cell_0.5_μm_thick_by_direct_absorption_percent": 0.0}, "ground_state": {"method": "r²SCAN", "program": "dft", "energy_above_hull_meV_per_atom": 179, "magnetic_order": "ferromagnetic", "kind_of_order_is_decided_in_this_method": false}, "notes_on_the_results": {"notes": ["Every transition is moved up by 1.12 eV, which makes the least direct gap 2.72 eV, as in HSE06. The band gap in HSE06 is 1.61 eV, and without a phonon or the flip of a spin nothing is absorbed between the two.", "The transition across r²SCAN's least direct gap, at L, is forbidden or nearly so: its Kane energy 2|p|²/m is under 0.01 eV. No transition at that point up to 3.0 eV higher has a mean Kane energy of 1 eV.", "Direct absorption that is under 1 per μm, but can still matter in a thick piece, begins at the least direct gap of 2.72 eV.", "Up to 10 eV, the mean ε₂, smoothed by 0.1 eV, has peaks of 3.1 at 4.3 eV, 0.82 at 5.6 eV, 3.0 at 7.3 eV and 2.3 at 8.2 eV.", "The index rises by 0.0249 from 656 to 486 nm, for an Abbe number of 21.0, which doesn't count, since the crystal absorbs at or near those wavelengths.", "Sunlight (AM1.5G) offers 25.2 mA/cm² above the band gap of 1.61 eV, of which a film 500 nm thick on a mirror, with no reflection at its front, absorbs 0.0 by direct transitions. With only the radiative loss of a perfect absorber with that gap, a film's efficiency would be 0.0%.", "In a magnet one shift for all transitions is crude, and those within an ion's own shell, which colour many such crystals, are missing. If p, d or f levels of Hg and Pa form a band edge, spin–orbit coupling mixes them, which can brighten a weak or forbidden transition, though not one that parity forbids. r²SCAN misplaces the f levels of Pa, so the transitions from or to them are unreliable.", "The remaining notes are on the crystal's structure and ground state.", "The magnetic order is undecided, since the lowest states are too close to rank with confidence.", "The gap depends on the order: in r²SCAN and on the same k-points, another state, with opposed spins and no net moment, has a gap that is 0.08 eV wider.", "At its size, the gap in r²SCAN is typically 20 to 40% too narrow, by our tests, and can be under half the real one."]}, "run_times": {"this_property": ["HSE06 single point with band energies (8 atoms, 3×3×3 k-mesh, bands at 3 k-points, spin-polarised): 39 s on 16 vCPUs (Intel Xeon).", "r²SCAN single point with independent-particle optics, 2 runs (8 atoms, 6×6×6 k-mesh, spin-polarised): 18 s (1 k-point for the optics, 27 empty bands) and 83 s (51 empty bands, k·p interpolation between the k-points) on 4 vCPUs (Intel Xeon).", "Together these used 17 vCPU-minutes."]}}